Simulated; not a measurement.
{"step": "As–H + H′₂ → As–H′ + HH′", "site": "a dangling bond on As, backed by two Ga and one Al", "place": "1.0 Å into the GaAs from interface 2, the lower As-terminated (001) face of GaAs under Al₂O₃", "stack": "Al₂O₃ on As-terminated GaAs(001)", "series": ["a molecule that takes the H off one passivated site (at H107, a dangling bond on As, backed by two Ga and one Al) in a stack of Al₂O₃ on As-terminated GaAs(001), by the molecule", "the step X–H + H′₂ → X–H′ + HH′ (X is the site's own atom), at the dangling bonds in a stack of Al₂O₃ on As-terminated GaAs(001)"], "model": "The clean cell has 242 atoms and is 11.3 × 11.3 Å in the plane. It repeats 19 Å of GaAs and 12 Å of amorphous Al₂O₃, with no vacuum. The cell is a periodic stack of 19 Å of GaAs(001), at its own r²SCAN lattice in the plane, and 12 Å of amorphous Al₂O₃, of about 3.1 g/cm³. The channel's two faces have 12 As–Al and 4 As–H bonds, and 4 As–As between their own atoms. The film has just enough oxygen to close every shell. The learned potentials NEP89 and PET-MAD melted the film and cooled it over about 110 ps, with restraints that kept the faces' chosen bonds, the layers and a small dipole, and kept it from crystallising. It was chosen from several such quenches for a clean gap and a weak field in the channel, in r²SCAN. r²SCAN made and undid 24 defects in it, to let it settle, and relaxed its atoms and its period. A real interface has many local structures, and this is only one model. Its faces' As was allowed to bond to the film's metal but not to O, which sets a large dipole. Eight As atoms there are threefold. In HSE06 the film's bands, and probably its defects' levels with them, lie 1.0 eV lower against the channel than on a cation-terminated (001) face, and the barrier for electrons is 0.4 eV in place of 1.4. Measured barriers are nearer the latter.", "method": "Plane-wave PAW DFT in our DFT code, with waves that fade out about a cutoff of 510 eV and end at 561, the one k-point (¼, ¼, ¼) and 0.01 eV of Gaussian smearing. A model of springs sketched routes for this step, with its possible partners and the sides from which they meet. A learned potential followed those, and proposed 2 routes. The meta-GGA r²SCAN took a single point at each one's top, and relaxed the ends of each, with all atoms free in a fixed lattice. It ran a climbing-image nudged elastic band of five inner images on 2 of them, and the one with about the lowest top is given, with a preference for the named bonds and for low ends. That path dipped under an end, so it was run again from the dip. The screened hybrid HSE06 then relaxed that route's ends and band again. The values in the double range-separated hybrid HISS are single points on HSE06's structures. The values in r²SCAN+rVV10 and the GGA RPBE are single points on r²SCAN's structures. The periodic images of each stage's fitted dipole are removed by this study's own model of layered dielectrics. Every functional's start, top and end were solved with a search for lower electronic states. This is one step at one site of one model, and another mechanism can be lower. The energies have no vibrations, tunnelling or temperature.", "known_errors": "Against 10 measured activation energies of H₂'s reaction with dangling bonds and of the H's loss, with zero-point terms, HSE06 was 0.35 eV off on average (16% of their size). That missed our marks, but beat predicting no change between like cases. The others' mean misses were: HISS 0.36 eV (17%), r²SCAN 0.39 eV (18%). At the Si and Ge of a channel, its barriers counted from H₂ in the gas were on average 0.33 eV too low (21%), and its energies to free an H atom 0.48 eV too high (18%). Some of the measured barriers count from H₂ dissolved in the oxide, which could move that first error by 0.1 eV (6%) either way. Those are all in Si, SiGe, SiC or SiO₂, and no other material's, passivant's or step's energy was checked. In 162 cases drawn at random, a wider search from another seed found a top over 0.1 eV lower in r²SCAN for 11, by up to 1.05 eV (65% of its barrier). In 124 cases, VASP's r²SCAN barrier on the same structures differed by 0.01 eV on average (0.9%).", "notes": ["In HSE06 the path passes a well of at least 0.24 eV, so it is more than one step, and only one of its tops was climbed."], "conventions": "The reaction energy is the end's less the start's. Each is this route's own local minimum, with the reactants or the products side by side, and their lowest form can lie well under it. Atoms keep their numbers in the clean stack, but for added ones and the site's own H, which follow those, and z runs across the layers. Each near atom is given in one periodic image, so a bond may cross the cell's edge. An IAO charge is an atom's charge in our DFT code's intrinsic atomic orbitals.", "bonds_in_HSE06": {"broken": ["As3–H243", "H244–H245"], "formed": ["As3–H244", "H243–H245"]}, "barrier_eV": {"HSE06": 1.51, "HISS": 1.59, "r²SCAN": 1.53, "r²SCAN+rVV10": 1.57, "RPBE": 1.49}, "reverse_barrier_eV": {"HSE06": 1.7, "HISS": 1.78, "r²SCAN": 1.71, "r²SCAN+rVV10": 1.74, "RPBE": 1.66}, "reaction_energy_eV": {"HSE06": -0.19, "HISS": -0.19, "r²SCAN": -0.18, "r²SCAN+rVV10": -0.17, "RPBE": -0.17}, "eV over the neutral passivated site alone and H₂ in the gas": {"start": {"HSE06": 0.4, "HISS": 0.3, "r²SCAN": 0.32, "r²SCAN+rVV10": 0.21, "RPBE": 0.76}, "top": {"HSE06": 1.91, "HISS": 1.89, "r²SCAN": 1.86, "r²SCAN+rVV10": 1.78, "RPBE": 2.25}, "end": {"HSE06": 0.22, "HISS": 0.11, "r²SCAN": 0.14, "r²SCAN+rVV10": 0.04, "RPBE": 0.59}}, "agreement_of_the_functionals": {"spread_of_the_barrier": "0.10 eV, or 7% of HSE06's barrier", "all_give_the_reaction_energy_one_sign": true}, "paths": {"HSE06": {"distance_along_it_angstrom": [0.0, 1.26, 3.93, 5.95, 7.88, 10.51, 13.58], "uncorrected_energy_eV": [0.0, 0.06, 0.54, 0.31, 1.54, 1.41, -0.19], "lengths_angstrom": {"As3–H243": [1.54, 1.54, 1.54, 1.52, 1.52, 1.64, 2.94], "As3–H244": [3.51, 2.76, 2.39, 2.56, 1.64, 1.52, 1.53], "H243–H245": [1.99, 2.61, 3.01, 4.18, 3.17, 1.17, 0.76], "H244–H245": [0.75, 0.75, 0.75, 0.75, 1.16, 3.06, 4.51]}}, "r²SCAN": {"distance_along_it_angstrom": [0.0, 2.35, 5.32, 7.34, 9.25, 11.39, 13.66], "uncorrected_energy_eV": [0.0, 0.44, 0.39, 1.56, 1.13, 0.34, -0.18], "lengths_angstrom": {"As3–H243": [1.54, 1.54, 1.52, 1.52, 1.51, 2.16, 2.8], "As3–H244": [3.53, 2.52, 2.45, 1.62, 1.51, 1.53, 1.53], "H243–H245": [2.02, 2.65, 4.11, 3.12, 2.46, 0.75, 0.75], "H244–H245": [0.75, 0.74, 0.75, 1.22, 2.86, 3.35, 4.39]}}}, "hydrogen's_vibrations_in_r²SCAN": {"moving_atoms_with_all_others_held": ["H243", "H244", "H245"], "harmonic_modes_per_cm": {"start": [213, 323, 385, 493, 536, 578, 657, 2007, 4251], "top": ["378i", 442, 569, 602, 901, 1019, 1428, 1719, 2065], "end": [217, 318, 449, 569, 612, 639, 646, 2064, 4151]}, "zero_point_energy_to_add_eV": {"barrier": {"H": -0.043, "D": -0.031}, "reverse_barrier": {"H": -0.057, "D": -0.04}, "reaction_energy": {"H": 0.014, "D": 0.01}}}, "rates": {"about": "Estimates as (kT/h) exp(−barrier/kT), with any zero-point term above, and with no entropy or tunnelling. They are for atoms that already lie as at that end, so the supply of a reactant isn't in them. A barrier under 0.15 eV has none, nor has a path with no top between its ends, or an end that is held or that lies over a dip. The isotope ratio is from the harmonic partition functions of the modes above. An error of 0.1 eV is a factor of 18 at 125 °C, and of 6 at 400 °C.", "forward at 125 °C": {"log10_per_second": {"HSE06": -5.7, "HISS": -6.7, "r²SCAN": -5.9, "r²SCAN+rVV10": -6.4, "RPBE": -5.4}, "spread_in_decades": 1.3, "rate_over_that_with_D_for_every_moving_H": 2.6}, "forward at 400 °C": {"log10_per_second": {"HSE06": 2.2, "HISS": 1.6, "r²SCAN": 2.0, "r²SCAN+rVV10": 1.7, "RPBE": 2.3}, "spread_in_decades": 0.7, "rate_over_that_with_D_for_every_moving_H": 2.2}, "reverse at 125 °C": {"log10_per_second": {"HSE06": -7.9, "HISS": -8.9, "r²SCAN": -8.0, "r²SCAN+rVV10": -8.4, "RPBE": -7.4}, "spread_in_decades": 1.5, "rate_over_that_with_D_for_every_moving_H": 2.7}, "reverse at 400 °C": {"log10_per_second": {"HSE06": 0.8, "HISS": 0.2, "r²SCAN": 0.8, "r²SCAN+rVV10": 0.5, "RPBE": 1.1}, "spread_in_decades": 0.9, "rate_over_that_with_D_for_every_moving_H": 2.2}}, "electrons_in_HSE06": {"gap of GaAs, eV": 1.25, "start": {"iao_charges": {"H243": -0.03, "H244": 0.0, "H245": 0.0, "As3": -0.12}}, "top": {"iao_charges": {"H243": 0.03, "H244": 0.1, "H245": -0.23, "As3": -0.06}}, "end": {"iao_charges": {"H243": 0.03, "H244": -0.03, "H245": 0.01, "As3": -0.08}}}, "ends_in_HSE06": {"start": [{"atom": "H243", "bonds_angstrom": {"As3": 1.542}}, {"atom": "H244", "bonds_angstrom": {"H245": 0.75}}, {"atom": "H245", "bonds_angstrom": {"H244": 0.75}}, {"atom": "As3", "bonds_angstrom": {"H243": 1.542, "Ga11": 2.442, "Ga12": 2.454}, "bond_angles_degrees": [93.2, 97.5, 103.1]}], "end": [{"atom": "H243", "bonds_angstrom": {"H245": 0.758}}, {"atom": "H244", "bonds_angstrom": {"As3": 1.53}}, {"atom": "H245", "bonds_angstrom": {"H243": 0.758}}, {"atom": "As3", "bonds_angstrom": {"H244": 1.53, "Ga11": 2.447, "Ga12": 2.476}, "bond_angles_degrees": [92.3, 94.2, 102.9]}]}, "near_atoms_in_HSE06_angstrom": {"start": {"H245": [-1.11, -1.85, 0.19], "H244": [-1.74, -1.49, 0.38], "Al173": [-0.3, 0.24, -2.3], "O208": [0.94, -0.87, -1.74], "As8": [-1.16, 1.3, 1.56], "O150": [-2.0, 0.2, -1.79], "As3": [1.63, -1.61, 1.35], "Al211": [-2.61, 1.32, -0.44], "Ga11": [-0.03, -0.62, 2.84], "H243": [0.69, -2.59, 0.62], "O116": [2.86, 1.01, -1.06], "Al184": [1.0, -2.75, -1.71], "Al221": [2.87, -0.74, -1.59], "O215": [-0.84, -2.93, -1.91], "O125": [2.81, -2.58, -1.39], "Al117": [-2.58, -2.78, -2.06], "As7": [-4.04, -1.4, 1.34], "Al169": [-3.69, -0.02, -2.41], "O233": [-3.97, -1.68, -1.88], "O196": [0.99, -4.54, -1.32], "Ga16": [-2.91, -3.41, 2.37], "Al180": [-0.87, -4.91, -1.39], "Ga12": [2.63, -3.38, 2.73], "O202": [-2.92, -4.4, -1.55], "As6": [-1.8, -5.18, 1.01], "Al185": [-5.31, -1.85, -0.65]}, "top, those over 0.1 Å from the start": {"H245": [0.0, 0.0, 0.0], "H244": [0.69, -0.83, 0.4], "Al173": [-0.18, 0.16, -1.65], "O208": [1.12, -0.97, -1.86], "As8": [-1.25, 1.37, 1.63], "As3": [1.05, -1.96, 1.54], "Ga11": [-0.24, -0.52, 3.03], "H243": [-0.04, -2.95, 1.18], "Al184": [1.1, -2.81, -1.76], "Al221": [2.98, -0.79, -1.68], "O125": [2.89, -2.61, -1.32], "As7": [-3.92, -1.32, 1.31]}, "end, those over 0.1 Å from the start": {"H245": [-2.14, -1.71, 0.09], "H244": [2.21, -0.96, 1.03], "O208": [1.01, -0.8, -1.75], "As3": [1.14, -2.04, 1.21], "Ga11": [-0.12, -0.67, 2.81], "H243": [-1.51, -2.09, -0.08], "Al184": [1.05, -2.69, -1.59], "Al221": [2.93, -0.69, -1.65], "O125": [2.89, -2.5, -1.34], "Al117": [-2.51, -2.71, -2.01], "Ga12": [2.54, -3.45, 2.68]}}, "other_routes_in_r²SCAN": ["Its top lies 0.68 eV under the given one's, and in it As6–H244 also forms and As3–H244 doesn't change as named."], "run_times": ["r²SCAN relaxation in our DFT code (242 atoms): 146 s on 16 vCPUs (AMD EPYC).", "r²SCAN single point with a search for lower states in our DFT code, 4 runs (242 to 244 atoms): 100 to 254 s each on 32 vCPUs (AMD EPYC, Intel Xeon).", "sketches of the reaction's routes from a model of springs: 4 s on 2 vCPUs (AMD EPYC).", "searches for saddles and their ends with a learned potential, and not DFT (244 atoms): 15 s on one shared H100.", "r²SCAN single point in our DFT code, 2 runs (244 atoms): 86 to 104 s each on 16 vCPUs (AMD EPYC).", "r²SCAN relaxation of a reaction's end in our DFT code, 6 runs (244 atoms): 112 to 792 s each on 16 vCPUs (AMD EPYC, Intel Xeon).", "r²SCAN elastic band in our DFT code, 3 runs (244 atoms): 1,326 to 2,196 s each on 32 vCPUs (AMD EPYC, AMD EPYC 9755).", "HSE06 relaxation in our DFT code (242 atoms): 32 s on one H200.", "HSE06 single point with a search for lower states in our DFT code (242 atoms): 48 s on one H200.", "HSE06 relaxation of a reaction's end in our DFT code, 2 runs (244 atoms): 254 to 307 s each on 32 vCPUs (AMD EPYC).", "HSE06 elastic band in our DFT code (244 atoms): 196 s on one H100.", "HSE06 single point with a search for lower states in our DFT code, 3 runs (244 atoms): 952 to 2,988 s each on 32 vCPUs (AMD EPYC, Intel Xeon).", "HISS single point with a search for lower states in our DFT code, 3 runs (244 atoms): 861 to 995 s each on 32 vCPUs (AMD EPYC).", "HISS single point with a search for lower states in our DFT code (242 atoms): 74 s on one H200.", "RPBE single point with a search for lower states in our DFT code, 4 runs (242 to 244 atoms): 93 to 143 s each on 32 vCPUs (AMD EPYC, Intel Xeon).", "r²SCAN+rVV10 single point with a search for lower states in our DFT code, 4 runs (242 to 244 atoms): 102 to 386 s each on 32 vCPUs (AMD EPYC, Intel Xeon).", "r²SCAN displacements of hydrogen in our DFT code, 3 runs (244 atoms): 584 to 719 s each on 16 vCPUs (AMD EPYC)."]}